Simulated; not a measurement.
{"title": "SnH₄(g) + H* → SnH₃* + H₂(g), at a surface Ge atom on H-covered Ge(110)", "sort": "exchange with a surface group", "process": "epitaxy on Ge from the vapour, or its doping, pretreatment or contamination", "equation": "SnH₄(g) + H* → SnH₃* + H₂(g)", "surface": "H-covered Ge(110): unreconstructed. Each dangling bond bears H. The site is a surface Ge atom. In the equation, * marks a group on the surface.", "molecules": ["stannane"], "series": [{"series": "exchange with a surface group, as the reaction changes (crystal: Ge; face: (110); cover of the other sites: H; at a surface Ge atom)", "what_changes": "the reaction", "here": "SnH₄(g) + H* → SnH₃* + H₂(g)"}, {"series": "exchange with a surface group, as the crystal changes (reaction: SnH₄(g) + H* → SnH₃* + H₂(g); face: (110); cover of the other sites: H)", "what_changes": "the crystal", "here": "Ge, at a surface Ge atom"}, {"series": "exchange with a surface group, as the face changes (reaction: SnH₄(g) + H* → SnH₃* + H₂(g); crystal: Ge; cover of the other sites: H; at a surface Ge atom)", "what_changes": "the face", "here": "(110)"}], "method": {"slab": "The slab has 5 atomic layers, and was built at the bulk's r²SCAN+rVV10 lattice constants. Its lowest layer is held, as is the underside's ending of H. The top's reconstruction and cover were chosen, and weren't tested against others. For this record DFT relaxed all but the 24 held atoms of the slab's 84 (Ge₆₀H₂₄), in a periodic cell of 12.00 by 11.31 Å at 90° (1.36 nm²) that is 27.5 Å high.", "dft": "Plane-wave PAW DFT in our DFT code, with a cutoff of 510 eV (around which the plane waves fade out), a 2×2 mesh of k-points shifted from Γ by 0.5 and 0.5 of a step, Gaussian smearing of 0.02 eV and a dipole correction. Each gas is one molecule in a box, at the same cutoff. Structures were converged on r²SCAN+rVV10's own forces, to 0.03 eV/Å unless a doubt says otherwise, by our optimiser, in which a learned potential only chooses the next point. Each energy is then a single point with a search for lower electronic states, magnetic ones included. The values in HSE06-D3(BJ), rev-vdW-DF2, RPBE and ωB97M-V are such single points on r²SCAN+rVV10's structures, and not those methods' own minima or saddles. RPBE has no dispersion term, so can put a state that dispersion binds, as it does a large adsorbed molecule, far too high.", "search": "Paths were searched with the potential PET-MAD (PET-MAD-S 1.6, learned from r²SCAN without spin), with D3(BJ) added. From 2 choices of reacting atoms it relaxed 112 poses with the bonds half made, tried to climb from 18 of them to saddles, and drove the bonds from 10 other starts, and found 9 paths, repeats included. The choices were of these sorts: the two bonds swap partners; the molecule's Sn atom gives one of its own H atoms to the leaving group, and takes the surface's. 2 of the lowest paths were then tried in DFT. The record gives one that runs downhill from the gas if there is one, and otherwise the lowest, preferring those without side reactions. Each saddle has a negative curvature in DFT, and was followed down on both sides. A lower path, or another reaction altogether, may exist. Any barrier between the gas and the path's start wasn't searched for in DFT.", "clusters": "A value “on a cluster” is the slab's in ωB97M-V, plus the named method's less ωB97M-V's on H14Ge4Sn, which is cut from each structure around the reacting atoms, with H on its 7 cut bonds. A gas is its own cluster. Those runs are our DFT code's, all-electron and scalar-relativistic, with the functionals in x2c-TZVPPall with added diffuse functions, and with no counterpoise correction. CCSD(T) is on restricted Hartree–Fock orbitals, with a frozen core and frozen natural orbitals, in x2c-TZVPPall, and MP2 adds the step to x2c-QZVPPall with diffuse functions, without extrapolating. Whatever the cluster leaves out, such as most of a molecule's binding by dispersion, stays the hybrid's. As a test of the cut, the change from r²SCAN+rVV10 to ωB97M-V in the barrier differs by 0.07 eV between cluster and slab, or 4% of that value.", "zero_point_terms": "They are harmonic, from the vibrations of 12 atoms at and around the reacting bonds, with all the others held. Each is for r²SCAN+rVV10's own states, and needn't suit a method whose value is between others.", "warnings": "The optimiser's points go through the program's interface for dynamics, which can warn of a trajectory's energy whenever the search jumps to an unrelated structure. A real change of electronic state at a given structure shows against its single point, and is then listed as a doubt."}, "known_errors": ["This sort of step hasn't been checked against measurements. Where 17 of our saddles' energies from the gas were set against experiments, mostly for small molecules on silicon and metals, r²SCAN+rVV10 was off by 0.38 eV on average (70% of their mean size), and too low in 16. On the same structures the error was 0.30 eV (55%) in rev-vdW-DF2, 0.28 eV (51%) in RPBE.", "In 94 random steps of this kind, a second search with two to four times the tries found a path more than 0.1 eV lower, or one with no barrier, in 6, where barriers averaged 1.0 eV. Six slower ones hadn't ended, and neither search can find a mechanism that wasn't among its routes.", "On our structures, mostly of non-metals, VASP's single points repeated 133 of r²SCAN+rVV10's barriers to 0.008 eV on average (1% of their mean size), and 159 reaction energies to 0.012 eV (1%). A finer k-mesh moved such values by under 0.01 eV on average (under 1%), and by 0.17 eV at most.", "Energies are electronic ones, extrapolated to no smearing, with no zero-point, thermal or entropy terms and no spin–orbit coupling. They hold for this slab and coverage, and the slab's size wasn't varied for this case."], "doubts": ["Some of these results are doubtful; see the notes after them."], "reacting_bonds": {"site_and_mechanism": "the two bonds swap partners", "bonds_to_form": ["Sn85–Ge8", "H86–H83"], "bonds_to_break": ["Sn85–H86", "Ge8–H83"]}, "outcome": "One saddle was found on the path.", "values": [{"quantity": "barrier", "definition": "The energy of the saddle less that of the path's start.", "eV": {"r²SCAN+rVV10": 1.74, "CCSD(T) on a cluster": 2.19, "HSE06-D3(BJ)": 1.79, "rev-vdW-DF2": 1.51, "RPBE": 1.8, "ωB97M-V": 2.35}, "agreement": "The slab's 4 methods with dispersion span 0.84 eV, or 48% of r²SCAN+rVV10's value.", "zero_point_term_to_add_eV": {"r²SCAN+rVV10": -0.06}}, {"quantity": "saddle's energy from the gas", "definition": "The energy of the saddle less that of the reactants apart. It's negative where the saddle lies below the gas's level.", "eV": {"r²SCAN+rVV10": 1.56, "CCSD(T) on a cluster": 1.97, "HSE06-D3(BJ)": 1.53, "rev-vdW-DF2": 1.35, "RPBE": 1.89, "ωB97M-V": 2.13}, "agreement": "The slab's 4 methods with dispersion agree on the sign, and span 0.78 eV, or 50% of r²SCAN+rVV10's value. RPBE, without dispersion, has the same sign as r²SCAN+rVV10.", "zero_point_term_to_add_eV": {"r²SCAN+rVV10": -0.04}}, {"quantity": "reverse barrier, with further reactions"}, {"quantity": "largest rise", "definition": "Each method's own largest rise from one state to a later one, between the reactants and the products, among the states that it calculated. In r²SCAN+rVV10 it's from the path's start to the saddle.", "eV": {"r²SCAN+rVV10": 1.74, "CCSD(T) on a cluster": 2.19, "HSE06-D3(BJ)": 1.79, "rev-vdW-DF2": 1.51, "RPBE": 1.89, "ωB97M-V": 2.35}, "agreement": "The slab's 4 methods with dispersion span 0.84 eV, or 48% of r²SCAN+rVV10's value.", "zero_point_term_to_add_eV": {"r²SCAN+rVV10": -0.06}}, {"quantity": "adsorption energy", "definition": "The energy of the path's start less that of the reactants apart. It's negative where the gas binds, before it reacts. Only places near the reacting sites were searched.", "eV": {"r²SCAN+rVV10": -0.18, "CCSD(T) on a cluster": -0.23, "HSE06-D3(BJ)": -0.27, "rev-vdW-DF2": -0.17, "RPBE": 0.09, "ωB97M-V": -0.23}, "agreement": "The slab's 4 methods with dispersion agree on the sign, and span 0.10 eV, or 56% of r²SCAN+rVV10's value. RPBE, without dispersion, has the opposite sign to r²SCAN+rVV10.", "zero_point_term_to_add_eV": {"r²SCAN+rVV10": 0.03}}, {"quantity": "reaction energy, with further reactions"}, {"quantity": "reaction energy to the lowest product found"}, {"quantity": "reaction energy before anything leaves, with further reactions"}, {"quantity": "desorption energy of what leaves, with further reactions"}], "rate_constants": {"about": "log₁₀ of rates in s⁻¹ over one saddle at one site, by harmonic transition-state theory. Each takes its method's energies, and r²SCAN+rVV10's quantum vibrations of the atoms that the zero-point terms cover, with those under 50 cm⁻¹ raised to that. The spread is that of the methods with dispersion. It isn't the whole error, since tunnelling, other paths, anharmonic motion and the other atoms' entropy are left out. None is given where a barrier is too low for the theory, or from a molecule that the method binds by under 3kT. They haven't been checked against measurements, and aren't rates of growth or etching.", "tables": [{"of": "From the gas over the saddle. It's for a free site and an ideal gas at 1 Torr, and holds while adsorbed molecules mostly desorb again. None is given where they would mostly fill the site.", "rates": [{"celsius": 300, "log10_per_second": {"r²SCAN+rVV10": -10.6, "CCSD(T) on a cluster": -14.2, "HSE06-D3(BJ)": -10.4, "rev-vdW-DF2": -8.8, "RPBE": -13.6, "ωB97M-V": -15.6}, "spread_in_decades": 6.8}, {"celsius": 400, "log10_per_second": {"r²SCAN+rVV10": -8.5, "CCSD(T) on a cluster": -11.6, "HSE06-D3(BJ)": -8.3, "rev-vdW-DF2": -7.0, "RPBE": -11.0, "ωB97M-V": -12.8}, "spread_in_decades": 5.8}, {"celsius": 500, "log10_per_second": {"r²SCAN+rVV10": -7.0, "CCSD(T) on a cluster": -9.6, "HSE06-D3(BJ)": -6.8, "rev-vdW-DF2": -5.6, "RPBE": -9.1, "ωB97M-V": -10.7}, "spread_in_decades": 5.1}]}, {"of": "From the path's start over the saddle. The molecule can desorb instead, so this doesn't rank gases by how readily they react.", "rates": [{"celsius": 300, "log10_per_second": {"r²SCAN+rVV10": -2.4, "CCSD(T) on a cluster": -6.5, "HSE06-D3(BJ)": -2.9, "rev-vdW-DF2": null, "RPBE": null, "ωB97M-V": -7.9}}, {"celsius": 400, "log10_per_second": {"r²SCAN+rVV10": null, "CCSD(T) on a cluster": -3.7, "HSE06-D3(BJ)": -0.7, "rev-vdW-DF2": null, "RPBE": null, "ωB97M-V": -4.9}}, {"celsius": 500, "log10_per_second": {"r²SCAN+rVV10": null, "CCSD(T) on a cluster": -1.6, "HSE06-D3(BJ)": 1.0, "rev-vdW-DF2": null, "RPBE": null, "ωB97M-V": null}}]}]}, "notes": ["HSE06-D3(BJ)'s values are less sure, since the program warned of the saddle (dispersion reference change)."], "states": {"about": "All of these are r²SCAN+rVV10's, unless a key names another method. An atom's number is its place in the cell, and a bonded neighbour is any atom within about 1.3 times the sum of the covalent radii, which at a saddle can be a mere contact. Energies count from the surface before the step, with any arriving gas far away. An imaginary wavenumber is from DFT's curvature along a direction that the optimiser's model gave, so its size is a lower limit. Stiff vibrations are the harmonic ones above 1300 cm⁻¹, of the atoms around the reacting bonds alone. Bader's charges are left out where their basins were doubtful, and on a slab with covalent bonds between like atoms, where their signs can mislead. Löwdin's are on another scale, and are too positive by the electrons that their orbitals miss, as their mean shows. A slab's gap and edges are those of the whole thin slab at its k-points, surface states and underside included, so they aren't the material's own. Those points omit Γ, so they can overstate even the slab's gap, and serve only to compare states. Where a molecule has no bound empty level, its LUMO is a state of its box. The dipole is the whole cell's, and is positive where its positive end is on top.", "in_order": [{"state": "the surface before the step", "is": "a minimum", "lengths_Å": {"Ge8–H83": 1.54}, "stiff_vibrations_per_cm": [2039, 2039, 2045], "bonded_neighbours_Å": {"Ge8": "H83 1.54, Ge5 2.43, Ge4 2.43, Ge20 2.44", "H83": "Ge8 1.54"}, "loewdin_charges_e": {"Ge8": 0.09, "H83": -0.02, "mean of all atoms": 0.03}, "gap_eV": {"r²SCAN+rVV10": 2.12, "HSE06-D3(BJ)": 2.48}, "band_edges_from_the_vacuum_eV": {"r²SCAN+rVV10": {"highest_filled": -4.96, "lowest_empty": -2.84}, "HSE06-D3(BJ)": {"highest_filled": -5.13, "lowest_empty": -2.65}}, "dipole_e_Å": 0.01}, {"state": "the arriving gas", "is": "a molecule of SnH₄", "lengths_Å": {"Sn85–H86": 1.7}, "stiff_vibrations_per_cm": [1944, 1950, 1950, 1950], "bonded_neighbours_Å": {"Sn85": "H86 1.70, H88 1.70, H89 1.71, H87 1.71", "H86": "Sn85 1.70"}, "loewdin_charges_e": {"Sn85": 0.6, "H86": -0.1, "mean of all atoms": 0.04}, "homo_lumo_gap_eV": {"r²SCAN+rVV10": 7.91, "HSE06-D3(BJ)": 8.1}}, {"state": "the path's start", "is": "a minimum", "energy_eV": -0.18, "lengths_Å": {"Sn85–Ge8": 6.19, "H86–H83": 3.85, "Sn85–H86": 1.71, "Ge8–H83": 1.54}, "stiff_vibrations_per_cm": [1931, 1938, 1939, 1943, 2033, 2036, 2042], "bonded_neighbours_Å": {"Ge8": "H83 1.54, Ge5 2.43, Ge4 2.43, Ge20 2.44", "H83": "Ge8 1.54", "Sn85": "H89 1.71, H86 1.71, H88 1.71, H87 1.71", "H86": "Sn85 1.71"}, "loewdin_charges_e": {"Ge8": 0.09, "H83": -0.03, "Sn85": 0.58, "H86": -0.11, "mean of all atoms": 0.03}, "gap_eV": {"r²SCAN+rVV10": 2.12, "HSE06-D3(BJ)": 2.48}, "dipole_e_Å": 0.0}, {"state": "the saddle", "is": "a saddle", "energy_eV": 1.56, "lengths_Å": {"Sn85–Ge8": 3.54, "H86–H83": 0.87, "Sn85–H86": 2.11, "Ge8–H83": 1.98}, "angles_deg": {"H86–Sn85–Ge8": 50, "H83–Ge8–Sn85": 47, "Sn85–H86–H83": 119, "Ge8–H83–H86": 144}, "imaginary_wavenumber_per_cm": 544, "stiff_vibrations_per_cm": [1439, 1758, 1802, 2033, 2047, 2385], "bonded_neighbours_Å": {"Ge8": "Ge4 2.44, Ge5 2.45, Ge20 2.46", "H83": "H86 0.87", "Sn85": "H87 1.75, H88 1.75, H89 1.81, H86 2.11", "H86": "H83 0.87, Sn85 2.11"}, "loewdin_charges_e": {"Ge8": 0.08, "H83": -0.01, "Sn85": 0.43, "H86": 0.01, "mean of all atoms": 0.03}, "gap_eV": {"r²SCAN+rVV10": 1.44, "HSE06-D3(BJ)": 1.78}, "dipole_e_Å": -0.01}, {"state": "the path's end", "is": "a minimum", "energy_eV": 0.28, "lengths_Å": {"Sn85–Ge8": 3.26, "H86–H83": 0.74, "Sn85–H86": 4.38, "Ge8–H83": 5.31}, "stiff_vibrations_per_cm": [1535, 1693, 1699, 2068, 2070, 4401], "bonded_neighbours_Å": {"Ge8": "H89 1.64, Ge4 2.43, Ge5 2.43, Ge20 2.44, Sn85 3.26", "H83": "H86 0.74", "Sn85": "H88 1.78, H87 1.78, H89 1.98, Ge8 3.26", "H86": "H83 0.74"}, "loewdin_charges_e": {"Ge8": 0.17, "H83": 0.03, "Sn85": 0.2, "H86": 0.04, "mean of all atoms": 0.03}, "gap_eV": {"r²SCAN+rVV10": 2.03, "HSE06-D3(BJ)": 2.41}, "dipole_e_Å": -0.17, "other_bonds_since_the_reactants": "Ge8–H89 formed"}, {"state": "the surface after the step", "is": "a minimum", "lengths_Å": {"Sn85–Ge8": 3.27}, "stiff_vibrations_per_cm": [1540, 1696, 1698, 2064, 2069], "bonded_neighbours_Å": {"Ge8": "H89 1.64, Ge4 2.43, Ge5 2.43, Ge20 2.44, Sn85 3.27", "Sn85": "H88 1.78, H87 1.78, H89 1.98, Ge8 3.27"}, "loewdin_charges_e": {"Ge8": 0.17, "Sn85": 0.21, "mean of all atoms": 0.03}, "gap_eV": {"r²SCAN+rVV10": 2.03, "HSE06-D3(BJ)": 2.41}, "band_edges_from_the_vacuum_eV": {"r²SCAN+rVV10": {"highest_filled": -5.2, "lowest_empty": -3.17}, "HSE06-D3(BJ)": {"highest_filled": -5.36, "lowest_empty": -2.95}}, "dipole_e_Å": -0.17, "other_bonds_since_the_reactants": "Ge8–H89 formed"}, {"state": "the leaving gas", "is": "a molecule of H₂", "lengths_Å": {"H86–H83": 0.74}, "stiff_vibrations_per_cm": [4432], "bonded_neighbours_Å": {"H83": "H86 0.74", "H86": "H83 0.74"}, "loewdin_charges_e": {"H83": 0.04, "H86": 0.04, "mean of all atoms": 0.04}, "homo_lumo_gap_eV": {"r²SCAN+rVV10": 10.91, "HSE06-D3(BJ)": 11.49}}]}, "structures": {"about": "Positions in Å of the reacting groups and the atoms that hold them, with the vacuum along +z. The slab is periodic in its plane, so two bonded atoms may be printed a cell apart. The minima and saddles are r²SCAN+rVV10's.", "the path's start": "Ge4 2.01 4.26 15.20; Ge5 6.00 4.27 15.20; Ge8 4.00 5.65 15.20; Ge20 4.00 7.08 13.22; H83 4.00 6.55 16.45; Sn85 2.69 10.16 19.23; H86 4.13 9.89 18.35; H87 3.08 10.71 20.80; H88 1.77 11.36 18.42; H89 1.80 8.71 19.33", "the saddle": "Ge4 2.02 4.20 15.17; Ge5 6.00 4.24 15.18; Ge8 3.99 5.64 15.26; Ge20 4.00 7.08 13.27; H83 4.73 6.34 16.96; Sn85 2.49 7.02 18.16; H86 4.52 6.74 17.71; H87 2.17 5.35 18.55; H88 1.06 7.84 18.76; H89 2.79 6.89 16.38", "the path's end": "Ge4 1.98 4.28 15.23; Ge5 6.02 4.24 15.20; Ge8 4.01 5.61 15.13; Ge20 4.00 7.08 13.19; H83 7.88 3.98 18.38; Sn85 3.80 6.65 18.21; H86 7.62 4.57 18.76; H87 4.29 4.95 18.12; H88 2.12 6.23 17.82; H89 4.16 6.78 16.26"}, "notes_on_the_results": {"doubts": ["At the path's end one of a fragment's own H atoms bridges to its site. The equation's product has no such bridge, and the way on to it wasn't calculated.", "By the path's end, Ge8–H89 formed too. The equation doesn't show that, and the energies include it."]}, "run_times": ["relaxations with the learned potential PET-MAD and D3(BJ) (84 atoms): 24 s on 8 vCPUs (AMD EPYC).", "search for the step's paths with the learned potential PET-MAD and D3(BJ) (89 atoms): 2,776 s on 16 vCPUs (AMD EPYC).", "r²SCAN+rVV10 relaxation in our DFT code, with the learned potential PET-MAD choosing the steps, 6 runs (84 to 89 atoms): 65 to 224 s each on 16 vCPUs (AMD EPYC, Intel Xeon).", "r²SCAN+rVV10 single point in our DFT code, with a search for lower electronic states, 9 runs (84 to 89 atoms): 143 to 432 s each on 16 vCPUs (AMD EPYC, Intel Xeon, Intel Xeon 6975P-C, Intel Xeon Platinum 8259CL).", "r²SCAN+rVV10 relaxation of a molecule in our DFT code, with the learned potential PET-MAD choosing the steps, 2 runs (2 to 5 atoms): 16 to 26 s each on 8 vCPUs (AMD EPYC, Intel Xeon).", "r²SCAN+rVV10 single point of a molecule in our DFT code, with a search for lower electronic states, 2 runs (2 to 5 atoms): 17 to 21 s each on 8 vCPUs (AMD EPYC, Intel Xeon).", "r²SCAN+rVV10 search for saddles and their ends in our DFT code, with the learned potential PET-MAD choosing the steps (89 atoms): 1,427 s on 16 vCPUs (AMD EPYC).", "rev-vdW-DF2 single point of a molecule in our DFT code, with a search for lower electronic states, 2 runs (2 to 5 atoms): 9 to 12 s each on 8 vCPUs (AMD EPYC, Intel Xeon).", "RPBE single point of a molecule in our DFT code, with a search for lower electronic states, 2 runs (2 to 5 atoms): 6 to 8 s each on 8 vCPUs (AMD EPYC, Intel Xeon).", "HSE06-D3(BJ) single point of a molecule in our DFT code, with a search for lower electronic states, 2 runs (2 to 5 atoms): 15 to 27 s each on 8 vCPUs (AMD EPYC, Intel Xeon).", "ωB97M-V single point of a molecule in our DFT code, with a search for lower electronic states, 2 runs (2 to 5 atoms): 65 to 79 s each on 8 vCPUs (AMD EPYC, Intel Xeon).", "rev-vdW-DF2 single point in our DFT code, with a search for lower electronic states, 2 runs (84 to 87 atoms): 66 to 127 s each on 16 vCPUs (AMD EPYC).", "RPBE single point in our DFT code, with a search for lower electronic states, 2 runs (84 to 87 atoms): 116 to 137 s each on 16 vCPUs (Intel Xeon).", "HSE06-D3(BJ) single point in our DFT code, with a search for lower electronic states (84 atoms): 19 s on one H200.", "ωB97M-V single point in our DFT code, with a search for lower electronic states (84 atoms): 58 s on one H200.", "rev-vdW-DF2 single points on 4 structures in our DFT code, with a search for lower electronic states (89 atoms): 508 s on 16 vCPUs (Intel Xeon).", "RPBE single points on 4 structures in our DFT code, with a search for lower electronic states (89 atoms): 383 s on 16 vCPUs (AMD EPYC).", "HSE06-D3(BJ) single points on 4 structures in our DFT code, with a search for lower electronic states (89 atoms): 3,979 s on 16 vCPUs (AMD EPYC).", "ωB97M-V single points on 4 structures in our DFT code, with a search for lower electronic states (89 atoms): 298 s on one H100.", "r²SCAN+rVV10 force constants by finite differences in our DFT code, 5 runs (84 to 89 atoms): 658 to 2,421 s each on 16 vCPUs (AMD EPYC, Intel Xeon).", "r²SCAN+rVV10 force constants by finite differences in our DFT code, 2 runs (2 to 5 atoms): 51 to 55 s each on 8 vCPUs (AMD EPYC, Intel Xeon).", "search for the lowest product with the learned potential PET-MAD and D3(BJ) (89 atoms): 258 s on 16 vCPUs (AMD EPYC).", "HSE06-D3(BJ) single point in our DFT code, with a search for lower electronic states (87 atoms): 35 s on one H100.", "ωB97M-V single point in our DFT code, with a search for lower electronic states (87 atoms): 69 s on one H100.", "single points of a molecule or a capped cluster in HSE06-D3(BJ), ωB97M-V, r²SCAN+rVV10, in a triple-zeta basis, in our DFT code, 7 runs (2 to 19 atoms): 5 to 53 s each on 8 vCPUs (AMD EPYC, Intel Xeon).", "CCSD(T) of a molecule or a capped cluster in a triple-zeta basis, with MP2 in a quadruple-zeta one, in our DFT code, 5 runs (14 to 19 atoms): 47 to 208 s each on 16 vCPUs (AMD EPYC, Intel Xeon).", "CCSD(T) of a molecule or a capped cluster in a triple-zeta basis, with MP2 in a quadruple-zeta one, in our DFT code, 2 runs (2 to 5 atoms): 8 to 9 s each on 8 vCPUs (AMD EPYC, Intel Xeon)."]}